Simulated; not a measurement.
{"material": "amorphous SiO₂/largely crystalline HfO₂ with an oxide layer of 50% Sn and 50% Zr", "family": "dipole layers between amorphous silica and largely crystalline hafnia", "design": {"dopant": "Zr", "codopant": "Sn", "share": 50}, "added_cations_1e14_per_cm2": {"Sn": 3.63, "Zr": 3.63}, "method": "Learned potentials made this structure. NEP89 quenched the two films, and PET-MAD relaxed them, and then, with every mass set to 25 u, melted the middle of the stack at 5000 K, held it at 3200 K for 4.5 ps, cooled it to 1400 K in 9 ps and then to 100 K, and relaxed it. r²SCAN at 500 eV (PAW, Γ point, dipole correction) then relaxed it for up to 12 steps, towards 0.12 eV/Å. Atoms tagged 0 stayed where the potentials put them, and those tagged 2 moved as one body. The undoped stacks' and crystalline oxides' values were calculated beforehand in the DFT code, with the same PAW files. A threshold shift is the vacuum step of a blank, which is the same stack with a layer of HfO₂, less this stack's.", "check_against_measurements": "This method missed its check: for six elements, differences between mean shifts were 0.32 V off, where 0.25 was allowed and predicting no change gives 0.44. That supports a large change's direction, and not its size. The other quantities are unchecked. No measured shift was compared for Sn. No measured shift was compared for Zr.", "limits": "There is no silicon channel, gate metal or fixed charge, and the layer was put at the interface by hand. The potentials have no explicit long-range electrostatics. PET-MAD's energies favour large dipoles more than r²SCAN's do, so it probably exaggerates differences between layers. The slab's free faces can set its gap. The melt's height is fixed by an assumed volume for each oxide, which the added thickness mostly repeats.", "note": "This is one small glass. Its step scatters from glass to glass by 0.6 to 1.2 V, depending on the layer, so only the mean of many is a prediction. A state's shares are as the DFT code divides it among the atoms, and another division would give other shares.", "zero_of_the_shifts": "The blank only adds HfO₂ to HfO₂, which should shift nothing, yet its vacuum step lies 0.26 ± 0.05 V from that of the stack with no layer, for an unknown cause. So the zero of these shifts is unsure by about that much, and those from the blank were mostly more negative than the measured ones. This layer's mean shift is negative from the blank and positive from the stack with no layer, so the calculation doesn't show which way it moves a threshold.", "threshold_shift_of_all_cells_V": {"mean": -0.092, "standard_error": 0.066, "cells": 121, "mean_from_the_stack_with_no_layer": 0.193}, "r2SCAN": {"vacuum_step_hafnia_less_silica_eV": -1.847, "slab_gap_eV": 1.799, "highest_filled_state_shares": {"O": 0.95, "Si": 0.02, "Hf": 0.02, "Sn": 0.0, "Zr": 0.02}, "lowest_empty_state_shares": {"O": 0.5, "Si": 0.0, "Hf": 0.04, "Sn": 0.45, "Zr": 0.0}, "threshold_shift_V": 0.465, "largest_force_left_eV_per_angstrom": 0.536, "dopants": {"Sn": {"effective_coordination_number": 4.39, "oxygen_bond_angstrom": 1.993, "share_of_its_oxygens_on_Si": 0.2, "share_of_its_oxygens_on_Hf": 0.67}, "Zr": {"effective_coordination_number": 5.63, "oxygen_bond_angstrom": 2.109, "share_of_its_oxygens_on_Si": 0.43, "share_of_its_oxygens_on_Hf": 0.71}}, "Si_O_Si_bridges": 42, "oxygens_on_one_Si": 12, "O_O_bonds": 0}, "structure_from_the_learned_potentials": {"cell_angstrom": [10.5, 10.5, 29.0], "elements": "O O O O O O O O Si O Si O O O Si O Si O O Si O Si O O Si Si Si O O O Si O O O Si O Si O O O Si O O O O O O O O Si Si Si Si O Si O O O O Si O O Si O Si O Si O O O Si Si Hf O O Hf Hf O O O O Hf O O O O O Hf O Hf O O O O Hf O O Hf O Hf O Hf O O O O O O Hf O O O O Hf Hf Hf O Hf O O Hf O O O Hf O Hf O O O Hf Hf O O Hf O Hf O O O Hf O Hf O O Sn O O Sn O O Sn O O O Zr O Zr Zr Sn O Zr O O O O O O", "tags": "001010101101101100101000000111100101010101101000101000101111001110101011212122221212212111121121211212122211222212112122112122122122112111121211111111111111111111111111", "positions_angstrom": [[5.346, 7.885, 5.334], [6.791, 5.822, 5.735], [6.119, 10.452, 9.964], [0.037, 2.566, 6.55], [5.192, 5.962, 10.66], [3.437, 4.273, 7.969], [7.362, 6.688, 11.939], [1.665, 0.792, 5.582], [3.474, 8.394, 11.173], [6.982, 2.385, 9.796], [1.586, 2.216, 6.344], [7.346, 5.13, 9.767], [10.209, 7.58, 10.88], [2.336, 8.826, 7.081], [7.358, 0.86, 9.369], [1.713, 3.301, 9.829], [7.77, 0.373, 6.183], [4.191, 5.452, 5.711], [3.435, 3.225, 14.22], [1.474, 7.513, 7.557], [9.04, 1.648, 12.609], [8.383, 5.905, 6.004], [7.542, 0.557, 7.779], [5.347, 9.317, 7.531], [9.937, 8.491, 5.794], [5.214, 8.133, 8.645], [2.143, 9.734, 5.72], [8.88, 4.692, 12.917], [3.375, 6.958, 11.875], [3.919, 8.36, 9.586], [0.512, 8.522, 11.986], [5.153, 6.782, 7.73], [8.458, 3.424, 7.87], [3.428, 4.321, 11.431], [2.932, 2.97, 8.784], [4.708, 9.236, 11.88], [5.375, 6.476, 6.133], [7.344, 10.07, 12.238], [8.534, 5.994, 7.63], [0.733, 7.722, 13.36], [9.028, 3.075, 6.372], [1.315, 3.334, 12.562], [9.92, 5.166, 9.483], [8.937, 9.77, 5.884], [1.164, 5.516, 11.229], [9.098, 7.178, 5.258], [3.725, 9.862, 5.279], [1.899, 6.135, 6.777], [8.709, 0.466, 10.193], [8.52, 4.809, 8.74], [4.336, 5.58, 11.992], [2.922, 4.879, 6.538], [5.168, 9.394, 5.902], [10.449, 7.977, 7.249], [8.805, 0.266, 11.831], [0.84, 8.941, 5.015], [6.563, 7.789, 9.563], [1.978, 9.02, 11.372], [10.041, 9.792, 12.171], [1.839, 4.076, 11.243], [6.382, 10.398, 5.469], [2.355, 1.893, 7.731], [0.366, 6.328, 10.11], [4.169, 2.336, 9.56], [1.879, 3.572, 14.118], [8.192, 1.866, 5.675], [5.862, 10.346, 11.589], [2.261, 3.598, 5.747], [1.445, 7.01, 9.083], [8.988, 4.465, 5.52], [7.936, 5.943, 13.283], [6.702, 6.446, 10.483], [4.029, 2.365, 23.559], [6.128, 2.237, 18.501], [2.74, 4.118, 23.929], [5.906, 7.558, 18.488], [1.364, 4.117, 22.46], [0.242, 9.368, 22.163], [8.021, 5.861, 21.969], [8.016, 9.362, 21.968], [0.746, 10.298, 15.821], [4.026, 9.365, 23.56], [9.606, 7.179, 16.721], [5.495, 5.866, 22.162], [5.18, 7.616, 23.981], [6.705, 4.242, 20.262], [2.768, 9.366, 21.977], [3.34, 6.443, 15.186], [7.188, 4.226, 17.015], [7.893, 5.994, 16.222], [1.671, 7.463, 16.011], [7.986, 7.614, 23.921], [9.492, 7.457, 19.752], [6.863, 9.405, 18.423], [1.363, 7.618, 22.461], [6.9, 7.638, 20.344], [2.735, 0.616, 23.931], [2.746, 9.54, 19.871], [1.414, 5.995, 18.301], [4.032, 5.865, 23.557], [3.863, 0.153, 16.837], [6.615, 4.117, 22.454], [7.264, 0.595, 20.377], [10.426, 7.618, 23.985], [5.182, 4.116, 23.982], [2.738, 7.618, 23.933], [6.421, 0.336, 16.402], [1.573, 4.094, 20.415], [9.274, 9.365, 23.552], [2.771, 5.869, 21.976], [0.244, 2.368, 22.163], [5.49, 9.368, 22.164], [3.555, 3.727, 18.902], [9.276, 2.367, 23.553], [7.258, 2.155, 16.484], [5.26, 0.301, 18.185], [5.178, 0.617, 23.984], [2.258, 2.292, 19.62], [7.984, 0.618, 23.917], [10.424, 0.617, 23.981], [2.689, 5.642, 19.699], [4.561, 6.069, 18.853], [7.987, 4.119, 23.93], [4.473, 8.949, 19.009], [6.607, 0.618, 22.452], [8.018, 2.375, 21.969], [8.248, 9.329, 19.794], [0.247, 5.869, 22.168], [10.429, 4.115, 23.983], [1.429, 0.526, 20.414], [1.361, 0.617, 22.459], [9.276, 5.865, 23.555], [9.077, 1.608, 15.69], [7.486, 6.258, 18.266], [6.61, 7.617, 22.451], [6.814, 5.528, 14.441], [5.227, 4.13, 17.871], [3.915, 8.415, 15.221], [6.359, 7.578, 16.468], [2.77, 2.364, 21.978], [8.356, 5.708, 19.951], [5.492, 2.368, 22.164], [7.81, 2.543, 19.78], [1.148, 1.935, 18.09], [4.499, 5.263, 16.234], [5.439, 2.835, 10.955], [3.798, 0.883, 19.543], [9.233, 4.007, 19.776], [2.453, 9.456, 16.203], [0.71, 2.816, 14.883], [5.65, 4.192, 12.345], [10.25, 0.88, 17.195], [9.46, 4.886, 15.47], [5.183, 2.853, 16.285], [9.738, 9.766, 18.476], [9.301, 2.99, 14.078], [4.388, 5.74, 13.639], [0.08, 6.57, 14.918], [0.359, 7.687, 18.236], [6.076, 9.152, 15.074], [8.639, 1.79, 18.126], [5.347, 3.914, 14.539], [1.835, 9.122, 18.131], [1.76, 5.224, 14.538], [8.662, 7.07, 14.236], [1.88, 7.63, 20.306], [5.322, 1.27, 12.137], [7.182, 2.872, 14.557]]}, "structure_after_r2SCAN": {"cell_angstrom": [10.5, 10.5, 29.0], "elements": "O O O O O O O O Si O Si O O O Si O Si O O Si O Si O O Si Si Si O O O Si O O O Si O Si O O O Si O O O O O O O O Si Si Si Si O Si O O O O Si O O Si O Si O Si O O O Si Si Hf O O Hf Hf O O O O Hf O O O O O Hf O Hf O O O O Hf O O Hf O Hf O Hf O O O O O O Hf O O O O Hf Hf Hf O Hf O O Hf O O O Hf O Hf O O O Hf Hf O O Hf O Hf O O O Hf O Hf O O Sn O O Sn O O Sn O O O Zr O Zr Zr Sn O Zr O O O O O O", "tags": "001010101101101100101000000111100101010101101000101000101111001110101011212122221212212111121121211212122211222212112122112122122122112111121211111111111111111111111111", "positions_angstrom": [[5.346, 7.885, 5.334], [6.791, 5.822, 5.735], [6.106, 10.412, 9.99], [0.037, 2.566, 6.55], [5.168, 5.896, 10.621], [3.437, 4.273, 7.969], [7.308, 6.607, 11.954], [1.665, 0.792, 5.582], [3.465, 8.367, 11.18], [7.063, 2.303, 9.819], [1.586, 2.216, 6.344], [7.336, 5.099, 9.766], [10.198, 7.553, 10.905], [2.336, 8.826, 7.081], [7.378, 0.772, 9.37], [1.691, 3.29, 9.803], [7.77, 0.373, 6.183], [4.191, 5.452, 5.711], [3.427, 3.088, 14.109], [1.474, 7.513, 7.557], [9.004, 1.559, 12.568], [8.383, 5.905, 6.004], [7.542, 0.557, 7.779], [5.347, 9.317, 7.531], [9.937, 8.491, 5.794], [5.214, 8.133, 8.645], [2.143, 9.734, 5.72], [8.921, 4.632, 12.894], [3.357, 6.92, 11.874], [3.924, 8.354, 9.606], [0.508, 8.474, 12.002], [5.153, 6.782, 7.73], [8.458, 3.424, 7.87], [3.371, 4.273, 11.461], [2.932, 2.97, 8.784], [4.701, 9.178, 11.923], [5.375, 6.476, 6.133], [7.31, 9.969, 12.304], [8.534, 5.994, 7.63], [0.727, 7.655, 13.382], [9.028, 3.075, 6.372], [1.237, 3.261, 12.513], [9.914, 5.165, 9.493], [8.937, 9.77, 5.884], [1.146, 5.498, 11.237], [9.098, 7.178, 5.258], [3.725, 9.862, 5.279], [1.899, 6.135, 6.777], [8.688, 0.284, 10.212], [8.52, 4.809, 8.74], [4.285, 5.536, 11.915], [2.922, 4.879, 6.538], [5.168, 9.394, 5.902], [10.449, 7.977, 7.249], [8.773, 0.143, 11.846], [0.84, 8.941, 5.015], [6.548, 7.772, 9.592], [1.97, 8.986, 11.414], [10.027, 9.722, 12.255], [1.791, 4.045, 11.216], [6.382, 10.398, 5.469], [2.355, 1.893, 7.731], [0.367, 6.321, 10.103], [4.162, 2.309, 9.559], [1.875, 3.436, 14.036], [8.192, 1.866, 5.675], [5.853, 10.281, 11.606], [2.261, 3.598, 5.747], [1.442, 7.016, 9.095], [8.988, 4.465, 5.52], [7.916, 5.836, 13.254], [6.675, 6.403, 10.466], [4.093, 2.127, 23.529], [6.138, 2.067, 18.431], [2.804, 3.88, 23.899], [5.883, 7.291, 18.589], [1.427, 3.879, 22.429], [0.305, 9.129, 22.132], [8.085, 5.622, 21.938], [8.079, 9.124, 21.938], [0.854, 10.243, 15.789], [4.089, 9.127, 23.529], [9.669, 7.036, 16.676], [5.558, 5.628, 22.131], [5.243, 7.377, 23.95], [6.763, 4.041, 20.239], [2.831, 9.127, 21.946], [3.348, 6.246, 15.05], [7.122, 4.062, 16.96], [7.93, 5.808, 16.171], [1.772, 7.325, 15.944], [8.049, 7.376, 23.89], [9.518, 7.247, 19.708], [6.953, 9.092, 18.344], [1.426, 7.38, 22.431], [6.96, 7.361, 20.325], [2.798, 0.377, 23.9], [2.8, 9.288, 19.876], [1.427, 5.775, 18.238], [4.095, 5.627, 23.527], [4.221, -0.545, 16.91], [6.678, 3.879, 22.424], [7.094, 0.33, 20.225], [10.49, 7.38, 23.954], [5.245, 3.878, 23.951], [2.801, 7.38, 23.902], [6.611, 0.11, 16.274], [1.577, 3.864, 20.366], [9.338, 9.127, 23.522], [2.835, 5.631, 21.945], [0.307, 2.13, 22.133], [5.554, 9.129, 22.134], [3.545, 3.488, 18.845], [9.34, 2.128, 23.522], [7.292, 2.044, 16.391], [5.51, 0.111, 18.534], [5.241, 0.378, 23.953], [2.267, 2.071, 19.606], [8.048, 0.38, 23.886], [10.488, 0.378, 23.95], [2.678, 5.402, 19.66], [4.53, 5.827, 18.759], [8.051, 3.881, 23.899], [4.638, 8.736, 19.311], [6.671, 0.379, 22.421], [8.081, 2.136, 21.938], [8.328, 9.035, 19.75], [0.31, 5.63, 22.138], [10.492, 3.877, 23.952], [1.5, 0.284, 20.378], [1.424, 0.379, 22.429], [9.339, 5.626, 23.524], [9.122, 1.496, 15.649], [7.515, 6.116, 18.197], [6.674, 7.379, 22.42], [6.822, 5.366, 14.424], [5.119, 3.874, 17.693], [3.874, 8.372, 14.839], [6.11, 7.382, 16.433], [2.833, 2.125, 21.947], [8.359, 5.489, 19.907], [5.555, 2.129, 22.133], [7.832, 2.368, 19.756], [1.184, 1.721, 18.056], [4.408, 5.026, 16.109], [5.488, 2.714, 10.897], [3.834, 0.649, 19.434], [9.241, 3.796, 19.666], [2.446, 9.254, 16.174], [0.736, 2.693, 14.849], [5.674, 4.063, 12.277], [10.246, 0.739, 17.163], [9.463, 4.741, 15.474], [5.187, 2.59, 16.137], [9.784, 9.584, 18.458], [9.346, 2.888, 13.991], [4.452, 5.641, 13.555], [0.076, 6.449, 14.856], [0.416, 7.473, 18.222], [5.57, 9.099, 15.685], [8.602, 1.569, 18.081], [5.369, 3.737, 14.376], [1.934, 8.893, 18.091], [1.771, 5.101, 14.454], [8.638, 6.936, 14.262], [1.894, 7.396, 20.244], [5.327, 1.21, 12.163], [7.232, 2.748, 14.493]]}, "run_times": ["melt and quench of 2 cells with the learned potential PET-MAD, 64 runs (168 atoms): 2,034 to 7,077 s each on 4 vCPUs (AMD EPYC, Intel Xeon).", "r²SCAN relaxation, 127 runs (168 atoms): 129 to 1,223 s each on 16 vCPUs (AMD EPYC, Intel Xeon).", "HSE06 single point, 4 runs (168 atoms): 592 to 696 s each on 16 vCPUs (AMD EPYC, Intel Xeon)."]}